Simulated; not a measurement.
{"formula": "Pb2NbO2(SeO3)2Cl", "space_group": "P2_1", "property": "effective masses", "method": {"name": "r²SCAN without spin–orbit coupling or phonons, as the bare bands' conductivity masses, averaged over each edge's carriers at 300 K", "program": "The DFT code and BoltzTraP2 26.3.1", "known_error": "We have no test on bands as narrow as its holes', whose masses depend strongly on the functional, and whose real carriers often hop as small polarons, while in our tests the electrons' masses of 12 semiconductors were 8% off HSE06's."}, "notes": ["A carrier's mass is the harmonic mean over directions.", "The distance to the next band is the least at one k-point, among the states within 0.1 eV of the edge.", "Values are capped at 50 mₑ. A heavier mass is only rough, and the interpolation's noise can make it far too light.", "Coordinates of k are in the reciprocal axes of the conventional cell.", "The remaining notes are on the crystal's structure and ground state.", "The gap in r²SCAN is typically 20 to 30% too narrow, by our tests."], "values": {"electron_mass_mₑ": 1.7, "electron_masses_by_direction_mₑ": {"along b": 0.56, "at 7° from a": 37, "at 7° from the normal to the ab plane": "over 50"}, "electron_density_of_states_mass_mₑ": 4.1, "effective_density_of_conduction_states_at_300_K_per_cm3": 2.1e+20, "conduction_bottom_at": "Γ", "distance_to_the_next_conduction_band_eV": 1.0, "hole_mass_mₑ": 4.7, "hole_masses_by_direction_mₑ": {"along b": 2.4, "at 13° from [10−1]": 7.4, "along [101]": 13}, "hole_density_of_states_mass_mₑ": 7.4, "effective_density_of_valence_states_at_300_K_per_cm3": 5e+20, "valence_top_at": "near k = (0, 0.38, 0.5)", "distance_to_the_next_valence_band_eV": 0.0}, "structure": {"cell": {"a": 8.656, "b": 5.429, "c": 10.803, "beta": 112.31}, "sites": [["Pb", "2a", 0.1837, 0, 0.202], ["Pb", "2a", 0.3122, 0.4523, 0.5213], ["Nb", "2a", 0.342, 0.4465, 0.9302], ["Se", "2a", 0.1142, 0.9479, 0.7932], ["Se", "2a", 0.483, 0.4443, 0.2715], ["Cl", "2a", 0.1421, 0.9306, 0.4523], ["O", "2a", 0.0918, 0.3998, 0.2654], ["O", "2a", 0.1262, 0.2184, 0.8807], ["O", "2a", 0.1759, 0.7344, 0.923], ["O", "2a", 0.3185, 0.3815, 0.1267], ["O", "2a", 0.3289, 0.505, 0.7648], ["O", "2a", 0.421, 0.6967, 0.3339], ["O", "2a", 0.4383, 0.2198, 0.3672], ["O", "2a", 0.4695, 0.1415, 0.9637]], "relaxed_in": "r²SCAN", "starting_structure": "a measured one from the Crystallography Open Database"}, "ground_state": {"method": "r²SCAN", "program": "dft", "energy_above_hull_meV_per_atom": 0, "magnetic_order": "none"}, "notes_on_the_results": {"notes": ["Electrons, whose edge lies at Γ: 0.56 mₑ along b, 37.4 at 7° from a and 110 at 7° from the normal to the ab plane, with a harmonic mean of 1.65. Their density-of-states mass, with all bands and valleys, is 4.10 mₑ. At the edge's own wavevector, the next band lies 1.22 eV higher. Among the states within 0.1 eV of the edge, that vertical distance falls to about 1.00 eV."]}, "run_times": {"this_property": ["r²SCAN single point with band energies, 6 runs (28 atoms, 24 k-points): from 22 s (bands at 39 k-points) to 2.0 min (bands at 320 k-points) on 16 vCPUs (AMD EPYC), summing to 8.0 min.", "r²SCAN single point with band energies (28 atoms, 24 k-points, bands at 1 k-point): 26 s on 4 vCPUs (AMD EPYC).", "BoltzTraP2, band interpolation and Boltzmann transport (28 atoms, 5 bands, 678 irreducible k-points): 16 s on 4 vCPUs (Intel Xeon).", "Together these used 2.2 vCPU-hours."]}}